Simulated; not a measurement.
{"formula": "CsLuS2", "space_group": "R-3m", "property": "spin–orbit splittings at the band edges", "method": {"name": "r²SCAN with spin–orbit coupling", "program": "dft", "known_error": "In our tests on 11 semiconductors with no atom heavier than tellurium, r²SCAN's split-off energies were typically 5% under the measured ones (in Carrier and Wei, arXiv:cond-mat/0403409), while its gaps are usually too narrow, and its spin splittings have had only one test against measurement (Sakano et al., arXiv:1205.3005)."}, "notes": ["The bands, and so the gap, were made self-consistent with spin–orbit coupling, with no atom moved.", "The crystal has an inversion, which with time reversal keeps every level twofold, so no band's spins are split.", "Coordinates of k are in the reciprocal axes of the conventional cell.", "The remaining notes are on the crystal's structure and ground state.", "The gap in r²SCAN+rVV10 is typically 20 to 30% too narrow, by our tests."], "values": {"r²SCAN_gap_without_the_coupling_eV": 2.38, "r²SCAN_gap_with_the_coupling_eV": 2.32, "valence_top_at": "Γ", "conduction_bottom_at": "zone-boundary point k = (0, 0.5, 1)", "valence_split_off_energy_eV": 0.12, "valence_spin_splitting_meV": 0, "valence_spin_splitting_coefficient_α_eV_Å": 0, "conduction_spin_splitting_meV": 0, "conduction_spin_splitting_coefficient_α_eV_Å": 0}, "structure": {"cell": {"a": 3.97, "c": 23.994}, "sites": [["Cs", "3a", 0, 0, 0], ["Lu", "3b", 0, 0, 0.5], ["S", "6c", 0, 0, 0.2267]], "relaxed_in": "r²SCAN+rVV10", "starting_structure": "a calculated one from the Materials Project"}, "ground_state": {"method": "r²SCAN+rVV10", "program": "dft", "energy_above_hull_meV_per_atom": 0, "magnetic_order": "none"}, "notes_on_the_results": {"notes": ["Without the coupling, the valence edge at Γ has three levels within 124 meV. With it, the second pair of levels there lies 65 meV lower than the first, and the third 196 meV lower. That fits one threefold level which the crystal field has split, with a split-off energy of 121 meV, though the levels' orbitals weren't examined.", "Without the coupling, the conduction edge isn't a threefold level that lies clear of the other bands, so it gets no split-off energy."]}, "run_times": {"this_property": ["r²SCAN single point, 2 runs (4 atoms): 7 s (100 k-points) and 7 s (432 k-points) on 4 vCPUs (AMD EPYC).", "r²SCAN single point with band energies, 2 runs (4 atoms, 100 k-points): 5 s (bands at 13 k-points) and 7 s (bands at 60 k-points) on 4 vCPUs (AMD EPYC).", "r²SCAN+SOC single point with band energies (4 atoms, 100 k-points, with a search for the band edges over many further k-points): 7 s on 16 vCPUs (AMD EPYC).", "Together these used 3.6 vCPU-minutes."]}}